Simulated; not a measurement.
{"formula": "Cu3SbSe4", "space_group": "Pmn2_1", "property": "Bader charges", "method": {"name": "r²SCAN, with Bader's analysis of the density", "program": "our DFT code", "known_error": "In our tests on over 100 crystals, our DFT code's and VASP's mean charges of an element differed by 0.01 e in the median, and by about 0.3 e at most, in perchlorates, where our DFT code's match a calculation with all the electrons."}, "notes": ["A Bader charge is not an oxidation state: in a salt it's usually smaller, and in an alloy it also counts how the atoms share the space.", "Our own script averages the atoms' charges, and gives any maximum of the density on a bond between two like atoms of a non-metal or metalloid to those atoms.", "Electrons between the atoms, as in an electride, count as an atom's unless the density has a maximum there.", "The values leave out spin–orbit coupling.", "The remaining notes are on the crystal's structure and ground state.", "r²SCAN puts Cu's and Ag's filled d levels too high, so such a compound's gap is typically 0.6 to 1.1 eV too narrow, and can close."], "structure": {"cell": {"a": 7.97, "b": 6.885, "c": 6.592}, "sites": [["Cu", "2a", 0, 0.1654, 0], ["Cu", "4b", 0.2494, 0.6694, -0.0019], ["Sb", "2a", 0, 0.8341, 0.5003], ["Se", "2a", 0, 0.1862, 0.6352], ["Se", "2a", 0, 0.8315, 0.1051], ["Se", "4b", 0.2353, 0.3446, 0.1341]], "relaxed_in": "r²SCAN", "starting_structure": "a calculated one from the Alexandria database"}, "values": {"mean_charges_e": {"Cu": 0.44, "Sb": 1.03, "Se": -0.59}, "mean_basin_volumes_Å3": {"Cu": 15.1, "Sb": 24.1, "Se": 27.8}}, "ground_state": {"method": "r²SCAN", "program": "our DFT code", "energy_above_hull_meV_per_atom": 10, "magnetic_order": "none"}, "notes_on_the_results": {"notes": ["The remaining notes are on the crystal's structure and ground state.", "The crystal lies 10 meV per atom above another structure of this formula, a measured one (COD 8104120) in space group I-42m."]}, "run_times": {"this_property": ["Our DFT code, r²SCAN single point with Bader charges (16 atoms, 240 k-points): 35 s on 16 vCPUs (AMD EPYC)."]}}